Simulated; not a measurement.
{"formula": "Sr2Ge2Se5", "space_group": "P2_1/c", "property": "point defect", "of": {"defect": "F on Se's site", "site": ["Se", "4e", 0.3224, 0.5079, 0.286]}, "method": {"name": "r²SCAN+rVV10 supercell at one k-point, searched from several starting structures in PBEsol, corrected for its size, and set against HSE06's band edges", "program": "VASP 6.6.1, with our DFT code for the band edges and the permittivity, and pydefect 0.10.1 for the correction"}, "notes": ["Only the nearest neighbours are listed, so longer bonds may be left out.", "The remaining notes are on the crystal's structure and ground state.", "The gap in r²SCAN+rVV10 is typically 20 to 30% too narrow, by our tests."], "caution": "Some of these results are doubtful; see the notes after them.", "values": {"host_band_gap_eV": 2.15, "stable_charges": [1, -1], "further_charges_may_be_stable": true, "transition_levels": [{"charges": "+1/-1", "above_valence_band_eV": 1.57, "below_conduction_band_eV": 0.58}], "formation_energy_with_fermi_level_at_valence_band_top_eV": {"+1": -0.26, "-1": 2.89}, "formation_energy_with_fermi_level_in_mid_gap_eV": 0.82, "growth_for_these_energies": {"favours_the_defect": "most", "chemical_potentials_from_elements_at_0_K_eV": {"F": -4.21, "Se": -0.48}, "in_equilibrium_with": ["elemental Ge", "solid GeSe from Alexandria", "solid SrF₂ from the Materials Project"]}}, "structure": {"cell": {"a": 8.451, "b": 12.29, "c": 12.094, "beta": 130.58}, "sites": [["Sr", "4e", 0.0142, 0.1625, 0.4685], ["Sr", "4e", 0.4597, 0.6971, 0.5211], ["Ge", "4e", 0.1589, 0.0507, 0.1638], ["Ge", "4e", 0.4861, 0.0195, 0.6879], ["Se", "4e", 0.0656, 0.2056, 0.2214], ["Se", "4e", 0.0996, 0.0887, 0.9406], ["Se", "4e", 0.253, 0.5575, 0.9575], ["Se", "4e", 0.3224, 0.5079, 0.286], ["Se", "4e", 0.4776, 0.7125, 0.7928]], "relaxed_in": "r²SCAN+rVV10", "starting_structure": "a calculated one from the Materials Project"}, "ground_state": {"method": "r²SCAN+rVV10", "program": "our DFT code", "energy_above_hull_meV_per_atom": 0, "magnetic_order": "none"}, "notes_on_the_results": {"notes": ["Charges from +1 to −1 were calculated, in a supercell of 72 atoms whose images lie 12.1 Å apart. There, at one mean-value k-point, away from Γ, VASP relaxed 13 defect structures with PBEsol, and then, with r²SCAN+rVV10, the best at each charge that the defect held. A relaxation stops, often at its first step in the second functional, once it is predicted to gain under 4 meV more in the first or 8 meV in the second, and that gain is counted. One that runs out of steps may have up to 50 meV left. The size correction (after Kumagai and Oba) uses a static permittivity of 11.5 to 15.6 by axis. Of three sites it is on the one that is lowest at a charge of +1, by 0.22 and 0.56 eV in PBEsol. Its other charges were started only there, and on another site its levels may differ. Of the five sites that Se has, only three were calculated.", "Aligned by the mean electrostatic potential, HSE06's valence-band top lies 0.30 eV below r²SCAN+rVV10's, and its conduction-band bottom 0.21 eV above r²SCAN+rVV10's, whose gap is 1.64 eV with the supercell's settings. Unless it is said below, a deep level stays put while those edges move, so its depth changes by that edge's shift.", "The level (+1/−1) is where those two charges cross, but the charge 0 may be stable between them, since the search for a trapped electron found only one that has at most a quarter of its orbital on any one atom, and whose depth this method can't give. Such a carrier can still be a small polaron that one atom shares with its neighbours. By r²SCAN or r²SCAN+rVV10, with the self-interaction taken out, most that we examined had over two thirds of their orbital on seven atoms. The charge of −1 may not be stable at all, since the state at a charge of 0 may lie lower.", "At a charge of +1, it has 3 Sr at 2.46 to 2.58 Å, where Se had 1 Ge at 2.36 Å (of which 1 Ge is now 3.97 Å away), and lies 0.8 Å off the site, and one Ge atom has moved 1.0 Å away from the defect's site. At a charge of −1, it has 3 Sr at 2.43 to 2.54 Å, where Se had 1 Ge at 2.36 Å (of which 1 Ge is now 2.98 Å away), and lies 1.0 Å off the site, and one Sr atom has moved 1.1 Å towards the defect's site.", "These further numbers aren't settled. A state at a charge of 0 isn't counted, since a carrier might trap itself more deeply. If it is counted, then by r²SCAN+rVV10's own states, at +1, 0 and −1, the metastable (+1/0) lies 0.05 eV below the conduction-band bottom. A carrier in a wide orbital is counted from its band edge there, and moves with it from r²SCAN to HSE06. The energy of an electron in a wide orbital depends on the cell. At its one k-point, the perfect crystal's lowest empty level lies 0.35 eV above the conduction-band bottom. At a charge of 0 the search for a trapped electron found one that is bound by 0.33 eV, but only 22% of it lies on its leading atom. The distortion that traps the electron costs 0.50 eV, so that its light would peak at 1.33 eV.", "F₂ is taken as no richer than at 1000 K and 1 bar, and all else is at 0 K. With the Fermi level less than 0.26 eV above the valence-band top its energy is below zero, so it would form until it had pushed the Fermi level back."], "on_the_method": {"known_error": "Twenty donors' levels were 0.15 eV from measured ones on average, but the seven deeper than 0.1 eV were 0.4 off and the worst 1.4; formation energies were 0.5 eV off for Schottky and Frenkel pairs, nearly all in halides, and a like calculation of neutral oxygen vacancies was 0.8 eV off."}}, "run_times": {"this_property": ["Our DFT code, r²SCAN single point (36 atoms, 12 k-points): 48 s on 4 vCPUs (AMD EPYC).", "Our DFT code, r²SCAN single point (36 atoms, 54 k-points): 38 s on 16 vCPUs (AMD EPYC).", "Our DFT code, r²SCAN single point with band energies, 3 runs (36 atoms, 12 k-points): from 33 s (bands at 29 k-points) to 57 s (bands at 54 k-points) on 16 vCPUs (AMD EPYC), summing to 2.0 min.", "Our DFT code, HSE06 single point with band energies (36 atoms, 8 k-points, bands at 2 k-points): 6.0 min on 32 vCPUs (AMD EPYC).", "Our DFT code, r²SCAN single point with band energies (36 atoms, 24 k-points, bands at 4 k-points): 19 s on 16 vCPUs (AMD EPYC).", "Our DFT code, r²SCAN DFPT Γ-point phonons, permittivity and Born charges with their ground state (36 atoms, 24 k-points, further k-points of its own for the field's response): 7.3 min on 16 vCPUs (AMD EPYC).", "pydefect, finite-size charge corrections, 22 runs: 2 to 5 s each on 4 vCPUs (AMD EPYC), summing to 57 s.", "Its runs, timed or not, include those on the perfect crystal, and any on an element, but not those behind its hull of competing phases."]}}